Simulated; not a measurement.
{"formula": "Ti2GeSi", "space_group": "P2_1/m", "property": "orbital make-up of the electronic states", "method": {"name": "r²SCAN, with Löwdin's projections of the states", "program": "our DFT code", "known_error": "In our tests on 61 crystals, our DFT code and VASP agreed within 0.05 eV on a centre and 1 point on a share nine times in ten, but another choice of orbitals often changes a share by 10 to 60% of itself, and typically moves a centre by 0.1 eV, or by 0.3 for an early metal's d and 0.7 for a metal's p."}, "notes": ["Our DFT code projects the states on free atoms' orbitals, made orthogonal by Löwdin's method, and our own script averages over energy, so counts and shares are approximate.", "A shell's centre is the mean energy of the middle 80% of its filled states, over all its element's atoms, and its marks are the means around their 10% and 90% points. Its count includes its share of the bonds, so a formally empty shell has one too.", "Energies are from the Fermi level, and states are counted down to −17 eV. A shell may have gaps between its marks, so its centre is a mean and needn't be a level. Weight in a distant band can pull a mark far out, and the centre too.", "Densities of states are of both spins, and are converged to about 5%, except beside narrow peaks and in dips. Those at the Fermi level are averaged over about 0.1 eV, so beside a steep edge they take in its tail.", "The rest of the states lies in shells that aren't named, such as most elements' outer s, or in no orbital, as between the atoms. Most metals' empty p shells aren't projected on, so their neighbours' counts and shares take in part of that weight."], "structure": {"cell": {"a": 5.04, "b": 3.675, "c": 6.623, "beta": 90.23}, "sites": [["Ti", "2e", 0.126, 0.25, 0.1672], ["Ti", "2e", 0.3637, 0.25, 0.6872], ["Ge", "2e", 0.8379, 0.25, 0.5505], ["Si", "2e", 0.6421, 0.25, 0.043]], "relaxed_in": "r²SCAN", "starting_structure": "an ordered model of a disordered alloy, made by putting other elements into a structure from the Materials Project or the Crystallography Open Database and relaxing it with the learned potential PET-OMat"}, "values": {"filled_shells": {"Ti 3d": {"electrons_per_atom": 3.1, "centre_eV": -1.96, "lower_mark_eV": -5.5, "upper_mark_eV": -0.4}, "Ge 4s": {"electrons_per_atom": 1.3, "centre_eV": -9.52, "lower_mark_eV": -12.1, "upper_mark_eV": -5.4}, "Ge 4p": {"electrons_per_atom": 3.0, "centre_eV": -3.81, "lower_mark_eV": -7.9, "upper_mark_eV": -1.6}, "Si 3p": {"electrons_per_atom": 3.0, "centre_eV": -3.99, "lower_mark_eV": -8.0, "upper_mark_eV": -1.7}}, "states_at_the_fermi_level_per_eV_per_atom": 0.24, "mean_states_per_eV_per_atom_in_ranges_from_the_fermi_level": {"−1.5 to 0 eV": 0.55, "−0.3 to 0 eV": 0.34, "0 to 0.3 eV": 0.34, "0 to 1.5 eV": 0.74}, "shares_at_the_fermi_level_percent": {"Ti 3d": 86, "Ge 4p": 5, "Si 3p": 4, "the rest": 5}, "states_at_the_fermi_level_per_eV_per_atom_of_its_element": {"Ti 3d": 0.42, "Ge 4s": 0.003, "Ge 4p": 0.044, "Si 3p": 0.039}}, "ground_state": {"method": "r²SCAN", "program": "our DFT code", "energy_above_hull_meV_per_atom": 15, "magnetic_order": "none"}, "notes_on_the_results": {"notes": ["Within 1.5 eV of the Fermi level the density of states, per eV and atom and averaged over about 0.1 eV, is highest (1.29) at the upper end of that range. Within 1.5 eV of the Fermi level it is lowest (0.21) at −0.05 eV."]}, "run_times": {"this_property": ["Our DFT code, r²SCAN single point with density of states (8 atoms, 420 k-points, 2,340-point k-mesh for the density of states): 24 s on 16 vCPUs (AMD EPYC)."]}}